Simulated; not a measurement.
{"formula": "Li2SrCeF8", "space_group": "I-4", "property": "band gap", "method": {"name": "HSE06, without phonons or spin–orbit coupling, but for the values that name the coupling", "program": "dft", "known_error": "In our three tests on gaps that end in an empty f level, HSE06 without spin–orbit coupling lay 0 to 1.1 eV above the measured optical gap."}, "notes": ["HSE06's band edges were sought on its k-mesh, at points where the ground state's bands lie at or near their edges, and where its own levels pointed to a narrower gap. So a place that symmetry doesn't fix is usually taken from those bands, and is only rough.", "The change that spin–orbit coupling makes to the gap is from HSE06 made self-consistent with it.", "Coordinates of k are in the reciprocal axes of the conventional cell."], "structure": {"cell": {"a": 5.261, "c": 11.339}, "sites": [["Li", "2a", 0, 0, 0], ["Li", "2c", 0, 0.5, 0.25], ["Sr", "2b", 0, 0, 0.5], ["Ce", "2d", 0, 0.5, 0.75], ["F", "8g", 0.1411, 0.2726, 0.9111], ["F", "8g", 0.1698, 0.7777, 0.3215]], "relaxed_in": "r²SCAN", "starting_structure": "a calculated one from the Alexandria database"}, "values": {"band_gap_eV": 4.8, "gap_type": "direct", "valence_top_at": "near k = (0.06, 0.37, 1)", "conduction_bottom_at": "near k = (0.06, 0.37, 1)", "least_direct_gap_eV": 4.8, "band_gap_with_spin_orbit_eV": 4.64, "valence_top_with_spin_orbit_at": "near k = (0.58, 0.11, 0)", "conduction_bottom_with_spin_orbit_at": "near k = (0.58, 0.11, 0)", "least_direct_gap_with_spin_orbit_eV": 4.64}, "ground_state": {"method": "r²SCAN", "program": "dft", "energy_above_hull_meV_per_atom": 4, "band_gap_eV": 3.03, "magnetic_order": "none"}, "notes_on_the_results": {"notes": ["The conduction bands are as low at a point near k = (0.25, 0.25, 0), to within 0.01 eV."]}, "run_times": {"this_property": ["HSE06 single point with band energies (12 atoms, 32 k-points, bands at 5 k-points): 34 s on 16 vCPUs (Intel Xeon).", "r²SCAN+SOC single point with band energies (12 atoms, 36 k-points, with a search for the band edges over many further k-points): 10 s on 16 vCPUs (AMD EPYC).", "HSE06+SOC single point with band energies (12 atoms, 32 k-points, bands at 3 k-points): 90 s on 16 vCPUs (AMD EPYC).", "Together these used 36 vCPU-minutes."]}}